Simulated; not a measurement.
{"formula": "SrHfN2", "space_group": "R-3m", "property": "Seebeck coefficient against doping and temperature", "of": {"carriers": "electrons"}, "method": {"name": "Boltzmann equation at a constant relaxation time, on HSE06's bands with spin–orbit coupling, as our own script fitted them to its levels and r²SCAN's", "program": "The DFT code and BoltzTraP2 26.3.1", "known_error": "In our tests on 16 doped crystals with gaps under 1 eV in r²SCAN, it missed 66 measured coefficients by 20 μV/K in the median, and nine in ten by under 70."}, "notes": ["BoltzTraP2 interpolated the bands from 266 k-points that symmetry leaves distinct, and misses further points near the edges by about 1 meV.", "Each mass is that of one parabolic band with as many electrons and the same conductivity or Seebeck coefficient.", "The values without an axis are for grains of all orientations side by side.", "While one sign of carrier conducts, the coefficient depends on how the relaxation time changes with energy, and not on its length. The second set of values has scattering in proportion to the density of states, which in doped crystals missed measurements by more, nearly always falling short, and sometimes had the wrong sign.", "The highest power factor is sought among the dopings of 10¹⁷ to 10²¹ per cm³ that give the coefficient the carriers' own sign, and leave the Fermi level within 0.5 eV of the gap.", "Doping only moves the Fermi level in the static crystal's bands, which is crude at 10²¹ per cm³. Phonon drag and polarons are left out, and whether the crystal can be so doped or so heated isn't calculated.", "The remaining notes are on the crystal's structure and ground state.", "A real form can lie above another if it is made at high pressure or temperature. DFT can also misrank two forms, as r²SCAN puts rutile above anatase, and hcp Co above bcc."], "caution": "Some of these results are doubtful; see the notes after them.", "structure": {"cell": {"a": 3.341, "c": 17.712}, "sites": [["Sr", "3a", 0, 0, 0], ["Hf", "3b", 0, 0, 0.5], ["N", "6c", 0, 0, 0.2328]], "relaxed_in": "r²SCAN", "starting_structure": "a calculated one from the Materials Project"}, "values": {"net_doping_per_cm3": [1e+18, 1e+19, 1e+20, 1e+21], "seebeck_coefficient_microvolt_per_K": {"300 K": [-461, -267, -101, -25], "600 K": [-552, -355, -170, -49], "900 K": [-603, -408, -218, -73]}, "seebeck_coefficient_with_scattering_by_density_of_states_microvolt_per_K": {"300 K": [-412, -221, -70, -12], "600 K": [-502, -306, -128, -26], "900 K": [-552, -358, -170, -40]}, "seebeck_coefficient_by_axis_microvolt_per_K": {"a": {"300 K": [-462, -267, -102, -25], "600 K": [-552, -355, -171, -50], "900 K": [-602, -409, -218, -74]}, "c": {"300 K": [-461, -266, -101, -24], "600 K": [-551, -354, -170, -48], "900 K": [-603, -407, -217, -71]}}, "conductivity_over_relaxation_time_1e18_per_ohm_m_s": {"300 K": [0.094, 0.94, 9.1, 77], "600 K": [0.091, 0.9, 8.8, 77], "900 K": [0.088, 0.87, 8.6, 76]}, "conductivity_over_relaxation_time_by_axis_1e18_per_ohm_m_s": {"a": {"300 K": [0.093, 0.93, 9.0, 77], "600 K": [0.09, 0.89, 8.7, 76], "900 K": [0.087, 0.86, 8.5, 75]}, "c": {"300 K": [0.097, 0.97, 9.3, 78], "600 K": [0.093, 0.93, 9.0, 77], "900 K": [0.09, 0.89, 8.7, 76]}}, "undoped_seebeck_coefficient_microvolt_per_K": {"600 K": -363, "900 K": -296}, "undoped_seebeck_coefficient_with_scattering_by_density_of_states_microvolt_per_K": {"600 K": -154, "900 K": -257}, "undoped_seebeck_coefficient_by_axis_microvolt_per_K": {"a": {"600 K": -235, "900 K": -214}, "c": {"600 K": -689, "900 K": -498}}, "undoped_conductivity_over_relaxation_time_1e18_per_ohm_m_s": {"600 K": 0.0001, "900 K": 0.0077}, "undoped_conductivity_over_relaxation_time_by_axis_1e18_per_ohm_m_s": {"a": {"600 K": 0.00011, "900 K": 0.0083}, "c": {"600 K": 8.5e-05, "900 K": 0.0067}}, "undoped_carriers_of_each_sign_per_cm3": {"600 K": 730000000000000.0, "900 K": 6e+16}, "fermi_level_above_the_conduction_band_bottom_eV": {"300 K": [-0.07, -0.01, 0.09, 0.42], "600 K": [-0.2, -0.08, 0.07, 0.42], "900 K": [-0.35, -0.17, 0.03, 0.41]}, "conductivity_mass_in_electron_masses": {"300 K": [0.3, 0.3, 0.31, 0.36], "600 K": [0.31, 0.31, 0.32, 0.37], "900 K": [0.32, 0.32, 0.33, 0.37]}, "seebeck_mass_in_electron_masses": {"300 K": [0.78, 0.78, 0.79, 0.83], "600 K": [0.79, 0.79, 0.79, 0.83], "900 K": [0.8, 0.8, 0.8, 0.84]}, "highest_power_factor_over_relaxation_time_1e10_W_per_m_K2_s": {"300 K": 9.7, "600 K": 27, "900 K": 48}, "doping_at_that_power_factor_per_cm3": {"300 K": 6e+19, "600 K": 2e+20, "900 K": 3e+20}, "seebeck_coefficient_at_that_power_factor_microvolt_per_K": {"300 K": -136, "600 K": -134, "900 K": -137}, "gap_of_these_bands_eV": 1.13}, "ground_state": {"method": "r²SCAN", "program": "dft", "energy_above_hull_meV_per_atom": 17, "magnetic_order": "none"}, "notes_on_the_results": {"notes": ["The bands are r²SCAN's, corrected by a fit to HSE06's own levels at 64 k-points. Near the edges the fit misses a point that is left out of it by about 3 meV, on average.", "The bands have a gap of 1.13 eV, against a gap of 0.59 eV in r²SCAN with spin–orbit coupling.", "Within 0.3 eV of their bottom, the conduction bands have minima at the zone-boundary point k = (0, 0.5, 1) (3 valleys). Here k is in the reciprocal axes of the conventional cell. Valleys with a barrier of under 15 meV between them count as one.", "The undoped values hang on the gap, and the coefficient above all on the assumption that electrons and holes have the same relaxation time. At 600 and 900 K they hold only for a perfect crystal, since a real one's defects can outnumber so few carriers. At 600 K the coefficient can be tens of μV/K off, since the sums count no state over 18 kT from the Fermi level. At 300 K the gap is too wide for the sums to give them.", "The remaining notes are on the crystal's structure and ground state.", "The crystal lies 17 meV per atom above another structure of this formula, one from the Materials Project in space group P4/nmm.", "At its size, the gap in r²SCAN is typically 20 to 40% too narrow, by our tests, and can be under half the real one."]}, "run_times": {"this_property": ["r²SCAN+SOC single point with band energies, 5 runs (4 atoms, 432 k-points): from 11 s (bands at 8 k-points) to 21 s (bands at 88 k-points) on 4 vCPUs (AMD EPYC), summing to 78 s.", "r²SCAN+SOC single point with band energies (4 atoms, 432 k-points, bands at 110 k-points): 13 s on 16 vCPUs (AMD EPYC).", "Gaussian-process model of a hybrid's correction to the bands, 3 runs: 1 s each on 4 vCPUs (AMD EPYC), summing to 3 s.", "HSE06+SOC single point with band energies, 2 runs (4 atoms, 108 k-points, light settings): 30 s (bands at 28 k-points) and 37 s (bands at 20 k-points) on 16 vCPUs (AMD EPYC).", "BoltzTraP2, band interpolation and Boltzmann transport (4 atoms, 4 bands, 266 irreducible k-points): 6 s on 4 vCPUs (AMD EPYC).", "BoltzTraP2, band interpolation and search for valleys (4 atoms, 4 bands, 266 irreducible k-points): 6 s on 4 vCPUs (AMD EPYC).", "Together these used 28 vCPU-minutes."]}}